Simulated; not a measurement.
{"formula": "SrFe12O19", "space_group": "P6_3/mmc", "property": "Bader charges", "method": {"name": "r²SCAN+U (U = 2.5 eV on Fe), with Bader's analysis of the density", "program": "our DFT code", "known_error": "In our tests on over 100 crystals, our DFT code's and VASP's mean charges of an element differed by 0.01 e in the median, and by about 0.3 e at most, in perchlorates, where our DFT code's match a calculation with all the electrons."}, "notes": ["Sites are numbered by element in the order of the structure's list, and are given only where an element's atoms differ by 0.05 e or more.", "A Bader charge is not an oxidation state: in a salt it's usually smaller, and in an alloy it also counts how the atoms share the space.", "Our own script averages the atoms' charges, and gives any maximum of the density on a bond between two like atoms of a non-metal or metalloid to those atoms.", "The remaining notes are on the crystal's structure and ground state.", "In our tests on oxides, the gap in r²SCAN with a U missed measured ones by 0.5 eV on average, and was about as often too wide as too narrow.", "r²SCAN+U can choose the wrong magnetic order, or give one to a crystal that really has none."], "values": {"mean_charges_e": {"Sr": 1.67, "Fe": 1.89, "O": -1.28}, "charges_of_unlike_sites_e": {"Fe1": 1.93, "Fe2": 1.82, "Fe3": 1.83, "Fe4": 1.94, "Fe5": 1.9}, "mean_basin_volumes_Å3": {"Sr": 17.1, "Fe": 7.9, "O": 12.4}}, "structure": {"cell": {"a": 5.901, "c": 23.041}, "sites": [["Sr", "2c", "1/3", "2/3", 0.25], ["Fe", "2a", 0, 0, 0], ["Fe", "2b", 0, 0, 0.25], ["Fe", "4f", "1/3", "2/3", 0.5272], ["Fe", "4f", "1/3", "2/3", 0.6909], ["Fe", "12k", 0.1688, 0.3376, 0.1092], ["O", "4e", 0, 0, 0.1521], ["O", "4f", "1/3", "2/3", 0.0553], ["O", "6h", 0.8181, 0.6362, 0.25], ["O", "12k", 0.1569, 0.3138, 0.5526], ["O", "12k", 0.4957, 0.9914, 0.1514]], "relaxed_in": "r²SCAN+U (U = 2.5 eV on Fe)", "starting_structure": "a measured one from the Crystallography Open Database"}, "ground_state": {"method": "r²SCAN+U", "program": "our DFT code", "energy_above_hull_meV_per_atom": 1, "magnetic_order": "ferrimagnetic"}, "run_times": {"this_property": ["Our DFT code, r²SCAN+U single point with Bader charges (64 atoms, 98 k-points, spin-polarised): 4.0 min on 16 vCPUs (AMD EPYC)."]}}